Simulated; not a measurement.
{"formula": "CdC2O4·3H2O", "space_group": "P-1", "property": "second-order optical susceptibility", "method": {"name": "the symmetry of the structure as r²SCAN+rVV10 relaxed it, within 0.03 Å", "program": "dft", "known_error": "It is exact for that structure, but the relaxation can lose a weak distortion, and can't find one that the starting structure's symmetry forbids."}, "notes": ["The remaining notes are on the crystal's structure and ground state.", "The gap in r²SCAN+rVV10 is typically 20 to 30% too narrow, by our tests."], "structure": {"cell": {"a": 5.98, "b": 6.501, "c": 8.352, "alpha": 74.54, "beta": 73.57, "gamma": 80.73}, "sites": [["Cd", "2i", 0.0497, 0.2978, 0.2049], ["H", "2i", 0.0379, 0.8887, 0.1444], ["H", "2i", 0.2404, 0.0094, 0.5678], ["H", "2i", 0.2815, 0.9023, 0.1683], ["H", "2i", 0.388, 0.7619, 0.4148], ["H", "2i", 0.3968, 0.8386, 0.6808], ["H", "2i", 0.3986, 0.3041, 0.7219], ["C", "2i", 0.0593, 0.3961, 0.5486], ["C", "2i", 0.4325, 0.584, 0.9414], ["O", "2i", 0.0875, 0.3937, 0.6928], ["O", "2i", 0.1183, 0.2424, 0.4771], ["O", "2i", 0.1581, 0.9867, 0.1135], ["O", "2i", 0.2214, 0.5566, 0.9622], ["O", "2i", 0.2867, 0.8552, 0.6087], ["O", "2i", 0.4318, 0.7231, 0.3035], ["O", "2i", 0.459, 0.2673, 0.164]], "relaxed_in": "r²SCAN+rVV10", "starting_structure": "a measured one from the Crystallography Open Database"}, "values": {"powder_d_pm_per_V": 0.0, "largest_d_with_pump_and_harmonic_polarised_alike_pm_per_V": 0.0}, "ground_state": {"method": "r²SCAN+rVV10", "program": "dft", "energy_above_hull_meV_per_atom": 37, "magnetic_order": "none"}, "notes_on_the_results": {"notes": ["It is zero, since the crystal has an inversion centre.", "The remaining notes are on the crystal's structure and ground state.", "Its volume ends 5% smaller than in the measured structure from which it began. The calculation leaves out thermal and zero-point expansion.", "The crystal's relaxation began in space group P1 with 32 atoms in the primitive cell, and ended within 0.03 Å of the higher symmetry of space group P-1."]}}